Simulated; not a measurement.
{"series": "Cu in place of Ni at the grain boundaries of NiAl (CsCl type)", "what_changes": "the boundary", "about": "These values are gathered from the members' own records, and the series may have further members that aren't given here. A pair of members is compared in the methods that have both. The methods disagree on it if two put it in opposite orders, each by more than any stated margin, and it's otherwise too close to tell if one is within that margin. Signs are counted likewise. A percentage is null where the mean size is within the margin. Agreement between methods doesn't show that they're right.", "quantities": [{"quantity": "segregation energy, in eV: the guest's lowest form at the boundary less its lowest in the bulk, so negative where it's bound", "methods_and_checks": ["r²SCAN relaxations, from a learned potential's search, with the other methods as single points on those structures, scaled to their own lattices. They're at 0 K, with one guest in a small periodic cell. A guest is kept to its named sort of site, in the bulk too, though it may prefer another. In our tests on 6 cases in conducting compounds, twice the area moved the lowest segregation energy by 0.03 eV on average (3% of the mean size, and at most 0.05 eV), and the change in the work of separation by 0.02 eV on average (2% of the mean size, and at most 0.03 eV). Harder searches on other potentials found a form over 0.05 eV lower, in the bulk or at the boundary, in 1 of 20 random cases, and on the faces in 1 of 20. The wider cells were of NiAl, RuAl and TiN, the searches were in those, ZrN and TaN, and neither had a silicide or an antisite. Too few measurements could be compared to pass or fail our segregation energies in conducting compounds. Against the only one, a loosely measured free energy in NiAl, r²SCAN bound the guest too strongly, by 438% of the measured size."], "members": [{"member": "Σ3 (112)[1-10] symmetric tilt boundary", "r²SCAN": -0.15, "PBEsol": -0.14, "RPBE": -0.13}, {"member": "Σ3 (111)[1-10] symmetric tilt boundary", "r²SCAN": -0.21, "PBEsol": -0.21, "RPBE": -0.19}, {"member": "Σ7 (321)[-111] symmetric tilt boundary", "r²SCAN": -0.29, "PBEsol": -0.29, "RPBE": -0.28}, {"member": "Σ5 (210)[001] symmetric tilt boundary", "r²SCAN": -0.31, "PBEsol": -0.29, "RPBE": -0.27}, {"member": "Σ9 (221)[1-10] symmetric tilt boundary", "r²SCAN": -0.36, "PBEsol": -0.35, "RPBE": -0.32}, {"member": "Σ5 (310)[001] symmetric tilt boundary", "r²SCAN": -0.26, "PBEsol": -0.26, "RPBE": -0.25}], "agreement": {"margin": 0.05, "all methods": {"on_each_member's_sign": {"agree": 6, "disagree": 0}, "on_each_pair's_order": {"agree": 9, "disagree": 0, "too_close_to_tell": 6}}, "PBEsol against r²SCAN": {"on_each_member's_sign": {"agree": 6, "disagree": 0}, "on_each_pair's_order": {"agree": 10, "disagree": 0, "too_close_to_tell": 5}, "mean_difference": 0.00667, "mean_absolute_difference_as_percent_of_the_mean_size": 2.5, "mean_absolute_difference_in_changes_between_members_as_percent_of_their_mean_size": 10.1}, "RPBE against r²SCAN": {"on_each_member's_sign": {"agree": 6, "disagree": 0}, "on_each_pair's_order": {"agree": 9, "disagree": 0, "too_close_to_tell": 6}, "mean_difference": 0.0233, "mean_absolute_difference_as_percent_of_the_mean_size": 8.9, "mean_absolute_difference_in_changes_between_members_as_percent_of_their_mean_size": 17.4}}}, {"quantity": "change in the ideal work of separation, in eV for each guest, when the boundary is parted into two free faces, with the guest in its lowest form on or just under either face", "methods_and_checks": ["r²SCAN relaxations, from a learned potential's search, with the other methods as single points on those structures, scaled to their own lattices. They're at 0 K, with one guest in a small periodic cell. A guest is kept to its named sort of site, in the bulk too, though it may prefer another. In our tests on 6 cases in conducting compounds, twice the area moved the lowest segregation energy by 0.03 eV on average (3% of the mean size, and at most 0.05 eV), and the change in the work of separation by 0.02 eV on average (2% of the mean size, and at most 0.03 eV). Harder searches on other potentials found a form over 0.05 eV lower, in the bulk or at the boundary, in 1 of 20 random cases, and on the faces in 1 of 20. The wider cells were of NiAl, RuAl and TiN, the searches were in those, ZrN and TaN, and neither had a silicide or an antisite. Too few measurements could be compared to pass or fail our changes to cohesion in conducting compounds. r²SCAN had the right sign for 0 of 2 guests that mechanical tests find to strengthen NiAl's boundaries, or for 2 of 2 with the guest left where the cut finds it. No other compound was checked."], "members": [{"member": "Σ3 (112)[1-10] symmetric tilt boundary", "r²SCAN": -0.31, "PBEsol": -0.32, "RPBE": -0.31}, {"member": "Σ3 (111)[1-10] symmetric tilt boundary", "note": "So its faces are metastable, and the value of a guest that disturbs them is unsure by up to about 0.7 eV.", "r²SCAN": -0.52, "PBEsol": -0.52, "RPBE": -0.48}, {"member": "Σ7 (321)[-111] symmetric tilt boundary", "r²SCAN": -0.21, "PBEsol": -0.2, "RPBE": -0.19}, {"member": "Σ5 (210)[001] symmetric tilt boundary", "note": "In r²SCAN, on the faces, the cell without the guest is magnetic, which may be an artefact.", "r²SCAN": -0.46, "PBEsol": -0.48, "RPBE": -0.46}, {"member": "Σ9 (221)[1-10] symmetric tilt boundary", "r²SCAN": -0.39, "PBEsol": -0.38, "RPBE": -0.38}, {"member": "Σ5 (310)[001] symmetric tilt boundary", "note": "In r²SCAN, on the faces, the cell without the guest is magnetic, which may be an artefact.", "r²SCAN": -0.5, "PBEsol": -0.5, "RPBE": -0.47}], "agreement": {"margin": 0.05, "all methods": {"on_each_member's_sign": {"agree": 6, "disagree": 0}, "on_each_pair's_order": {"agree": 12, "disagree": 0, "too_close_to_tell": 3}}, "PBEsol against r²SCAN": {"on_each_member's_sign": {"agree": 6, "disagree": 0}, "on_each_pair's_order": {"agree": 12, "disagree": 0, "too_close_to_tell": 3}, "mean_difference": -0.00167, "mean_absolute_difference_as_percent_of_the_mean_size": 2.1, "mean_absolute_difference_in_changes_between_members_as_percent_of_their_mean_size": 9.6}, "RPBE against r²SCAN": {"on_each_member's_sign": {"agree": 6, "disagree": 0}, "on_each_pair's_order": {"agree": 12, "disagree": 0, "too_close_to_tell": 3}, "mean_difference": 0.0167, "mean_absolute_difference_as_percent_of_the_mean_size": 4.2, "mean_absolute_difference_in_changes_between_members_as_percent_of_their_mean_size": 13.7}}}]}